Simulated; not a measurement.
{"formula": "Mn3Si", "space_group": "Fm-3m", "property": "core-level shift in X-ray photoemission", "of": {"line": "Si 2p", "reference": "silicon, in space group 227"}, "method": {"name": "r²SCAN without spin–orbit coupling, with a core electron lifted to the Fermi level on one atom in a supercell of 32 atoms, and the valence electrons relaxed (ΔSCF). Our own script subtracts the reference crystal's result", "program": "VASP 6.6.1, with our DFT code and pydefect 0.10.1 for a charged supercell's images", "known_error": "Our only tests on magnets were ten lines of Fe, Co, Ni, NiO, Co₃Sn₂S₂, CuBi₂O₄ and VN (to which r²SCAN gives moments), of which divalent Cu's lay 1.5 eV below the measured one, and the others from 0.7 below to 0.4 above, while in ionic oxides without moments most lines were about 1 eV too high."}, "notes": ["The reference is counted from its valence band's top, so the shift is higher than it would be from its Fermi level, by up to its gap. The reference's hole is corrected for its periodic images, and that is subtracted with it.", "A positive shift is a higher binding energy than the reference's. The initial-state part is from the level's depth in the ground state, and the screening part is positive where the hole is screened less well than in the reference. Satellites, vibrations and surfaces are left out.", "The level's depth is from the crystal's own cell, and the screening part from two runs of the supercell with the same settings, with the hole and without. There the hole's atom is a species of its own, and the others may have softer PAW files.", "The reference was calculated at its measured structure.", "The remaining notes are on the crystal's structure and ground state.", "A real form can lie above another if it is made at high pressure or temperature. DFT can also misrank two forms, as r²SCAN puts rutile above anatase, and hcp Co above bcc.", "r²SCAN can give a metal moments that are too large, or that the real one lacks, and can choose the wrong order.", "r²SCAN's large moments on Mn made several metals' volumes over 5% too large in our tests."], "caution": "The crystal's structure or ground state is in some doubt; see the notes after the results.", "structure": {"cell": {"a": 5.645}, "sites": [["Mn", "4a", 0, 0, 0], ["Mn", "8c", 0.25, 0.25, 0.25], ["Si", "4b", 0.5, 0.5, 0.5]], "relaxed_in": "r²SCAN", "starting_structure": "a measured one from the Crystallography Open Database"}, "values": {"binding_energy_from_the_fermi_level_eV": 99.2, "binding_energy_shift_eV": 0.41, "initial_state_part_eV": 0.49, "screening_part_eV": -0.08, "counted_from": "the Fermi level", "reference_counted_from": "the valence band's top"}, "ground_state": {"method": "r²SCAN", "program": "our DFT code", "energy_above_hull_meV_per_atom": 80, "magnetic_order": "ferrimagnetic"}, "notes_on_the_results": {"notes": ["The spins were started in the crystal's ferrimagnetic order. The reference, silicon, is calculated with no moments allowed, so any shift includes what the moments themselves do.", "The remaining notes are on the crystal's structure and ground state.", "The crystal lies 80 meV per atom above another structure of this formula, one from our own calculations in space group I4/mmm."]}, "run_times": {"this_property": ["Our DFT code, r²SCAN DFPT permittivity and Born charges with their ground state (2 atoms, 9×9×9 k-mesh, 9×9×9 k-mesh for the density and further k-points of its own for the field's response): 3 s on 4 vCPUs (AMD EPYC).", "pydefect, image-charge correction: 2 s on 4 vCPUs (AMD EPYC).", "Its runs, timed or not, include those on its reference."]}}